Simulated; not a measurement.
{"what": "Modifying a surface, as before an etch: added HF, on hydroxylated monoclinic HfO₂(-111), with 2.3 terminal OH and 2.3 bridging OH per nm²", "coverage": "1 HF molecule in the cell, which is 0.8 per nm², or 1/3 for each (1×1) cell of the unreconstructed face", "series": "The coverage changes, through 1, 2, 4, 6 and 8 in the cell.", "method": "Plane-wave PAW DFT in our DFT code, with a smooth cutoff centred on 570 eV, a Γ-centred 2×2 mesh, a dipole correction, and Gaussian smearing of 0.02 eV, extrapolated to zero. Slabs and gases were relaxed in r²SCAN+rVV10. RPBE, rev-vdW-DF2 and HSE06 are single points on the r²SCAN+rVV10 structures and lattice, and of those only rev-vdW-DF2 has dispersion. The cell keeps the untreated lattice, so a modified layer can be strained. Energies have no zero-point, thermal or spin–orbit terms, and none is a barrier. Each slab's energy had a search for lower electronic states, spin-polarised ones included (a lighter one in HSE06). Each gas is the lowest of a few shapes, in each functional's own lowest spin, which needn't be the measured ground state.", "starting_surface": "Hf₃₆H₁₂O₇₈, over 131.0 Å². The slab was cut from the bulk crystal, with 3 trilayers, of which the lowest is held. Water was split on it, at places that were sought with the learned potential PET-MAD and ranked in r²SCAN+rVV10. Its back has the same ending, which is held too. A terminal OH can lean over to bridge two Hf at almost no change of energy, so an adsorbate can move it. On the like face of ZrO₂ every OH is bridging.", "search": "Basin hopping with short anneals, on the learned potentials PET-MAD-XS and PET-MAD-S (1.6), which have no spin, tried 4,479 structures, with the added atoms on the surface, in its bonds and beneath it. The lowest structures on like materials and with other added elements were also tried here, first on a learned potential. The surface's own atoms could move, but none was added or lost. A structure didn't count if a molecule had come off (but for a hydride that hydrogen bonds hold), if two like added atoms had bonded, if one lay among the held atoms, or if it stood over 6 Å above the starting top. DFT calculated 16 of them and relaxed 15, with PET-MAD-S choosing the optimiser's steps. The lowest in this cell needn't be the real surface's form, nor one that it can reach.", "known_errors": "This surface's values haven't been checked against measurements. On elemental metals, r²SCAN+rVV10 overbound 14 measured adatoms by a mean 12% of their bonds (0.41 eV), and RPBE erred by 5%. Against nine measured enthalpies of reactions among main-group gases, the bare electronic energies were off by a mean 2% (0.16 eV) in r²SCAN+rVV10, 8% in RPBE, 5% in rev-vdW-DF2 and 2% in HSE06. Against four of tungsten's fluorides, which also lack spin–orbit coupling, r²SCAN+rVV10 overbound by a mean 7% (0.9 eV). Removal energies haven't been checked against measurements, and aren't etch rates. They can jump by several eV between coverages, with how well the hole heals. Of about 1,600 whose remaining atoms another calculation also reached, a fifth were over 10% lower with the rest in its lowest known form. RPBE's removal energies can be far below the others'. In one test each on Si, TiN and HfO₂, relaxing the slabs in RPBE at its own volume raised them by 1, 5 and 19% (up to 0.65 eV), which closed under a fifth of that difference. A second search, twice as hard and from another seed, ended over 0.05 eV a cell above or below the first in 3 of 78 plain overlayers, and in 33 of 76 rebuilt layers. Those 33 differed by a median 3% of the mean reaction energy (0.04 eV), and four by over 10%. On the same structures and one k-point, VASP differed from our DFT code by a mean 0.7% in both 173 reaction energies (0.01 eV) and 100 removal energies (0.03 eV).", "lowest_structure_in_r²SCAN+rVV10": "The added atoms lie on the surface, and break none of its back bonds. Still whole: 0 of the 1 HF. Formed, and still on the surface: 1 H₂O (1 bonded to an atom of the surface).", "reaction_energies_eV (negative is downhill)": [{"reaction": "HF(g) → HF(surface, split or whole)", "mean_from_the_starting_surface": {"r²SCAN+rVV10": -2.04, "RPBE": -1.5, "rev-vdW-DF2": -1.82, "HSE06": -1.8}, "methods_on_its_sign": "they agree"}], "taking_off_an_atom": {"about": "The energy to take one atom of the surface into the gas, alone or with ligands from within 5 Å. PET-MAD-S ranked up to 12 unlike atoms that have enough within that reach, mostly with only their own and the nearest others, and DFT relaxed what the easiest of those left behind. That had no further search, so each value is an upper bound on its reaction's energy in this cell. A lone atom was taken from a modified site. Bonds and moves are net changes, since a like atom can drop into the hole. Only these products were tried.", "from_this_surface": [{"leaves_as": "H₂O(g)", "its_unpaired_electrons_in_r²SCAN+rVV10": 0, "energy_eV": {"r²SCAN+rVV10": 1.49, "RPBE": 0.8, "rev-vdW-DF2": 1.31, "HSE06": 1.18}, "methods_on_the_sign": "they agree", "bonds_cut": {"Hf–O": 1}, "its_ligands": "It had 2 of its 2 ligands already.", "atoms_tried": 12, "largest_move_of_the_rest_Å": 0.56}]}, "the_modified_layer": {"about": "All in r²SCAN+rVV10, as means over each group. For the surface's own atoms, two numbers are the values before and after the modification. Bonds are judged by distance. A back bond joins two of the starting surface's atoms, other than H and terminal groups, and counts as broken once it's 25% longer or another atom has gone into it. ICOHP (more negative for a stronger covalent bond, and not a bond energy) and the bond order ICOBI come from our DFT code's own, still provisional projection, and compare only between bonds of the same elements. Bader's charges are left out where their basins are in doubt. Löwdin's depend on the projection, and show only trends.", "added_atoms": [{"atoms": "1 F, bonded to 1 Hf", "height_over_those_Å": 1.87, "Bader_charge_e": -0.75, "Löwdin_charge_e": -0.49, "F–Hf": {"length_Å": 1.955, "ICOHP_eV": -6.3, "ICOBI": 0.73}}, {"atoms": "1 H, bonded to 1 O", "height_over_those_Å": 0.03, "Bader_charge_e": 0.65, "Löwdin_charge_e": 0.4, "H–O": {"length_Å": 1.019, "ICOHP_eV": -8.4, "ICOBI": 0.64}}], "lowest_and_highest_added_atom_over_the_starting_top_Å": [-0.18, -0.14], "mean_distance_to_the_nearest_like_added_atom_Å": {"F": 11.87, "H": 11.87}, "the_surface's_atoms": [{"atoms": "1 Hf, bonded to 1 F of the added atoms", "rise_Å": 0.24, "Bader_charge_e": [2.72, 2.78], "change_of_Löwdin_charge_e": 0.03, "back_bonds_an_atom": {"before": 6.0, "kept": 6.0}, "kept_back_bonds": {"to": "O", "length_Å": [2.113, 2.18], "ICOHP_eV": [-4.87, -4.08], "ICOBI": [0.6, 0.486]}}, {"atoms": "1 O, bonded to 1 H of the added atoms", "rise_Å": 0.35, "Bader_charge_e": [-1.25, -1.24], "change_of_Löwdin_charge_e": 0.09}], "broken_back_bonds_in_the_cell": 0}, "levels_eV": {"about": "The edges are the highest filled and lowest empty levels on the mesh, from the vacuum over the top face. The whole slab's are often states of its untreated back, so the upper half's take only levels with a third or more of their weight above about the starting slab's middle, and can jump by 1 eV or more as a level crosses that share. They are a thin slab's, which may be surface states, and aren't the bulk's ionisation energy or electron affinity.", "edges": {"r²SCAN+rVV10": {"before": {"whole_slab": [-7.01, -2.14], "upper_half": [-7.01, -2.14]}, "after": {"whole_slab": [-6.95, -2.14], "upper_half": [-6.95, -2.11]}}, "HSE06": {"before": {"whole_slab": [-7.74, -1.76], "upper_half": [-7.74, -1.76]}, "after": {"whole_slab": [-7.68, -1.75], "upper_half": [-7.68, -1.69]}}}, "rise_of_the_vacuum_level_over_the_held_atoms'_potential": {"r²SCAN+rVV10": 0.0, "RPBE": 0.0, "rev-vdW-DF2": -0.01, "HSE06": 0.01}}, "other_structures": {"others_that_r²SCAN+rVV10_relaxed_to_within_0.01_to_0.2_eV_a_cell": 4, "some_with_other_sites_or_bonds (which needn't be the next lowest)": [{"r²SCAN+rVV10_energy_above_this_one_eV_a_cell": 0.22, "added_atoms": "1 F bonded to 2 Hf; 1 H bonded to 1 O. Broken bonds of the surface's own: 1."}]}, "structure": {"about": "Relaxed in r²SCAN+rVV10, in Cartesian Å, and without its 81 deepest atoms.", "cell": [[11.87, 0.0, 0.0], [-4.945, 11.033, 0.0], [0.0, 0.0, 31.0]], "added": ["F 10.02 3.34 13.15", "H 6.02 2.70 13.11"], "others": ["H 8.14 2.05 13.29", "H 5.38 4.13 13.29", "H -3.12 8.61 13.29", "O 5.15 3.22 13.08", "H 0.45 2.28 12.99", "O 7.34 1.86 12.78", "O 7.96 8.65 12.74", "H 1.58 10.73 12.58", "H 7.15 7.07 12.54", "O 6.63 6.34 12.12", "O 1.08 10.05 12.11", "O 0.51 2.62 12.10", "O 3.91 9.02 11.58", "O 3.24 1.59 11.55", "O -2.36 5.45 11.51", "O 3.85 5.34 11.51", "O -1.54 8.93 11.44", "Hf -1.30 3.52 11.28", "O 9.64 1.49 11.26", "O 0.09 5.12 11.10", "Hf 4.98 7.17 11.05", "Hf -0.61 10.83 11.03", "O 0.95 7.47 11.00", "O 0.23 0.06 10.99", "Hf 4.47 3.19 10.93", "Hf -1.10 6.93 10.84", "O 5.61 1.40 10.82", "Hf -3.63 9.27 10.82", "Hf 5.14 10.56 10.80", "O 6.48 3.82 10.79", "O 6.25 8.72 10.77", "Hf 7.62 1.97 10.75", "Hf 1.98 5.64 10.61", "Hf 1.45 1.66 10.49", "Hf 2.14 9.06 10.48", "Hf 7.73 5.38 10.48", "O 2.45 3.66 10.11", "O 3.03 11.00 10.07", "O -3.18 7.37 10.05", "O 8.84 3.56 9.96", "O -2.41 10.84 9.90", "O 3.22 7.25 9.86", "O -0.23 2.62 9.64", "O 0.38 9.89 9.58", "O 5.95 6.25 9.58"]}, "beyond_DFT": {"method": "The RPA is exact exchange and the random-phase approximation's correlation on PBEsol's orbitals, in our DFT code, as single points without spin on the r²SCAN+rVV10 structures, and rSE adds renormalised single excitations. The slabs have one shifted k-point, or 2×2 where that needed a large correction, and 10 Å or more of vacuum, and the response a cutoff of 200 eV, with our DFT code's own corrections for the mesh and that cutoff. A 2×2 mesh moved three such energies by at most 2%, and six with large corrections by 1 to 22% (about 0.02 eV at most). 400 eV moved three on Si(100) by about 1%. These values haven't been checked against measurements.", "k_mesh": "1×1", "reaction": "HF(g) → HF(surface, split or whole)", "mean_from_the_starting_surface_eV": {"RPA": -1.85, "RPA+rSE": -1.96}, "doubts": ["rSE may overbind on a metal with an empty d shell: against 13 measured adsorptions on TiO₂ it did so by a mean 29% (0.23 eV), where the plain RPA erred by 8%."]}, "run_times": ["r²SCAN+rVV10 relaxation of the starting surface in our DFT code, with other functionals' single points (126 atoms): 916 s on 16 vCPUs (AMD EPYC).", "r²SCAN+rVV10 relaxations of a gas in our DFT code, with other functionals' single points, 2 runs (2 to 3 atoms): 800 to 1,851 s each on 8 vCPUs (AMD EPYC).", "relaxations with the treatment undone, on the learned potential PET-MAD-S (1.6): 49 s on 16 vCPUs (Intel Xeon).", "HSE06 single points in our DFT code, from r²SCAN+rVV10's states (126 atoms): 82 s on one H100.", "basin hopping on the learned potentials PET-MAD-XS and PET-MAD-S (1.6), 2 runs (128 atoms): 1,616 to 2,635 s each on 16 vCPUs (AMD EPYC).", "r²SCAN+rVV10 relaxations of a coverage's candidates in our DFT code, with other functionals' single points (128 atoms): 10,886 s on 16 vCPUs (Intel Xeon).", "relaxations with a learned potential, and not DFT, 2 runs (128 atoms): 2 s each on one shared H100.", "r²SCAN+rVV10 relaxations of the surfaces that products leave behind, in our DFT code, with other functionals' single points (125 atoms): 1,153 s on 16 vCPUs (AMD EPYC).", "HSE06 single points in our DFT code, from r²SCAN+rVV10's states (128 atoms): 109 s on one H200.", "the RPA on PBEsol's orbitals, in our DFT code, 3 runs (2 to 128 atoms): 10 to 64 s each on one H200."]}